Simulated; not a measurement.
{"formula": "Ba3RhZn", "space_group": "Pmmn", "property": "relaxed structure and formation energy", "method": {"name": "r²SCAN+rVV10", "program": "dft", "known_error": "On layered crystals in our tests, it missed measured formation enthalpies by 0.08 eV per atom and volumes by 1.9% on average. Its competing phases and elements may have used any of our builds. Put on one zero, their energies agreed within 0.13 meV per atom in nine of ten, but about one magnetic run in fifty ended in another state."}, "notes": ["A learned potential took the relaxation's first steps, and DFT finished it. No distortion of lower symmetry was looked for, except any that an order of spins or orbitals brings, so the crystal may be unstable against one.", "The hull is built from a list of measured and predicted phases of these elements, in the same method. Most of those were relaxed by a learned potential and then loosely by DFT, which in a few left the potential's cell as it was.", "In our tests the cohesive energies of 22 transition metals missed by 0.4 eV per atom on average, and a compound carries its elements' errors in proportion.", "The states at the Fermi level are averaged over about 0.1 eV.", "A label such as Ba1 counts that element's sites, in the structure's order.", "The formation energy is relative to bcc Ba, fcc Rh and hcp Zn.", "Our list of phases has no other structure of this formula, so none was compared."], "values": {"formation_energy_eV_per_atom": -0.184, "energy_above_hull_meV_per_atom": 78, "cohesive_energy_eV_per_atom": 3.02, "band_gap_eV": 0.0, "states_at_fermi_level_per_eV_per_atom": 1.02, "unenhanced_sommerfeld_coefficient_mJ_per_K2_per_mol_of_atoms": 2.4, "density_g_per_cm3": 5.15, "volume_Å3_per_atom": 37.4, "magnetic_order": "none", "dimensions_of_bonding": 2, "is_polar": false, "nearest_neighbours_Å": {"Rh–Zn": 2.48, "Ba–Rh": 3.13}, "neighbours": {"Ba1": "2 Rh at 3.24 Å, 2 Zn at 3.48 Å and 2 Ba at 3.87 Å", "Ba2": "2 Rh at 3.13 Å, 2 Zn at 3.39 Å and 1 Ba at 3.87 Å", "Rh": "1 Zn at 2.48 Å and 6 Ba (4 at 3.13 and 2 at 3.24 Å)", "Zn": "1 Rh at 2.48 Å and 6 Ba (4 at 3.39 and 2 at 3.48 Å)"}, "lowest_mixture_of_other_formulas": [{"formula": "Ba2RhZn", "space_group": "P6_3/mmc", "share_of_atoms": 0.667, "formation_energy_eV_per_atom": -0.321, "structure_is_from": "OQMD"}, {"formula": "Ba6Rh", "space_group": "Pnma", "share_of_atoms": 0.233, "formation_energy_eV_per_atom": -0.14, "structure_is_from": "Alexandria"}, {"formula": "Ba2Zn", "space_group": "I4/mmm", "share_of_atoms": 0.1, "formation_energy_eV_per_atom": -0.144, "structure_is_from": "the Materials Project"}], "energy_above_that_mixture_meV_per_atom": 78}, "structure": {"origin_choice": 2, "cell": {"a": 4.371, "b": 11.296, "c": 7.575}, "sites": [["Ba", "2a", 0.25, 0.25, 0.1714], ["Ba", "4e", 0.25, 0.0687, 0.7381], ["Rh", "2b", 0.25, 0.75, 0.1436], ["Zn", "2b", 0.25, 0.75, 0.4716]], "relaxed_in": "r²SCAN+rVV10", "before_relaxation": {"source": "a calculated one from the Alexandria database", "space_group": "Pmmn", "origin_choice": 2, "cell": {"a": 4.431, "b": 11.688, "c": 7.648}, "sites": [["Ba", "2a", 0.25, 0.25, 0.1885], ["Ba", "4e", 0.25, 0.07, 0.7472], ["Rh", "2b", 0.25, 0.75, 0.1289], ["Zn", "2b", 0.25, 0.75, 0.4575]]}}, "notes_on_the_results": {"notes": ["The strongest bonds, judged by their lengths, form layers, and the shortest contact between those is Ba–Zn at 4.13 Å.", "No lower state came from starting with parallel or opposed spins."]}, "run_times": {"relaxation_and_ground_state": ["The learned potential PET-MAD, first guess at the structure, which DFT may not use (10 atoms): 18 s on 4 vCPUs (AMD EPYC).", "r²SCAN+rVV10 single point, 3 runs (10 atoms): from 13 s (96 k-points, light settings) to 50 s (30 k-points, spin-polarised) on 4 vCPUs (AMD EPYC), summing to 78 s.", "r²SCAN+rVV10 single point, 8 runs (spin-polarised, light settings): from 7 s (10 atoms, 96 k-points) to 36 s (20 atoms, 48 k-points) on 16 vCPUs (AMD EPYC), summing to 2.7 min.", "r²SCAN+rVV10 relaxation, 2 runs (10 atoms): 17 s (120 k-points, 7 steps) and 17 s (240 k-points, 4 steps) on 16 vCPUs (AMD EPYC).", "r²SCAN+rVV10 single point with band energies (10 atoms, 126 k-points, bands at 126 k-points): 12 s on 16 vCPUs (AMD EPYC).", "Together these used 62 vCPU-minutes."]}}